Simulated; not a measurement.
{"formula": "CrNb3Se6", "space_group": "P6_322", "property": "magnetic ground state among collinear orders", "method": {"name": "r²SCAN", "program": "dft", "known_error": "On metals of V to Ni other than oxides and halides in our tests, it told rightly whether a magnet has a net moment or is an antiferromagnet in 82 of 96, made strong magnets' net moments 14% too large on average, and gave moments to 13 of 22 that have no magnetic order. Its competing phases and elements may have used any of our builds. Put on one zero, their energies agreed within 0.13 meV per atom in nine of ten, but about one magnetic run in fifty ended in another state."}, "notes": ["The moments are spins alone, and a site's is that within a sphere whose radius is about 0.4 of its atom's shortest bond.", "A label such as Nb2 counts that element's sites, in the structure's order.", "The polarisation is averaged over about 0.1 eV.", "Moments that are too large can reverse the polarisation's sign, as they do in iron.", "In our tests r²SCAN made most magnetic metals' net moments too large, a few by over half. A weak moment can be several times too large, and even a large one may not be real.", "Without a U, r²SCAN can turn an insulating sulfide or selenide with moments into a metal, as r²SCAN did GaV₄S₈ in our tests, though most such metals had no gap in HSE06 either."], "caution": "Some of these results are doubtful; see the notes after them.", "values": {"magnetic_order": "ferromagnetic", "kind_of_order_is_decided_in_this_method": true, "net_moment_μB_per_formula_unit": 3.05, "magnetisation_T": 0.17, "site_moments_μB": {"Cr": 3.1, "Nb2": -0.09}, "spin_polarisation_at_fermi_level_percent": 86, "list_of_orders": [{"order": "parallel spins", "energy_meV_per_magnetic_atom": 0}, {"order": "spins opposed in none of the Cr–Cr pairs at 6.04 Å and half at 7.31 Å", "energy_meV_per_magnetic_atom": 21}, {"order": "spins opposed in 2/3 of the Cr–Cr pairs at 6.04 Å and 1/3 at 7.31 Å", "energy_meV_per_magnetic_atom": 37}, {"order": "spins opposed in 2/3 of the Cr–Cr pairs at 6.04 Å and 2/3 at 7.31 Å", "energy_meV_per_magnetic_atom": 39}]}, "structure": {"cell": {"a": 6.041, "c": 12.855}, "sites": [["Cr", "2c", "1/3", "2/3", 0.25], ["Nb", "2a", 0, 0, 0], ["Nb", "4f", "1/3", "2/3", 0.5011], ["Se", "12i", 0.002, 0.3327, 0.8704]], "relaxed_in": "r²SCAN", "starting_structure": "a calculated one from the Materials Project"}, "ground_state": {"method": "r²SCAN", "program": "dft", "energy_above_hull_meV_per_atom": 0}, "notes_on_the_results": {"notes": ["By their coarse meshes of k-points, the list's energies can be several meV off.", "This is the lowest state found from eight collinear starts. The list's distances and energies, per Cr, are from rougher runs with fewer k-points, on the structure relaxed from parallel spins. With the full k-points, and relaxed only where that promised a gain, the best other state lies 22 meV per Cr higher. The list leaves out further states, from +39 up.", "It isn't a half-metal: the minority spin has a gap of 0.46 eV, but the Fermi level lies 0.28 eV below it."]}}